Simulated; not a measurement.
{"formula": "Ti6MnCu", "space_group": "I4/mmm", "property": "altermagnetism and spin splitting", "method": {"name": "r²SCAN", "program": "dft", "known_error": "Its classing of a given order agreed with a second analysis for all 137 antiferromagnets in our tests, so it is as sure as the calculated order and structure."}, "caution": "The crystal's structure or ground state is in some doubt; see the notes after the results.", "structure": {"cell": {"a": 4.223, "c": 13.848}, "sites": [["Ti", "4e", 0, 0, 0.2463], ["Ti", "8g", 0, 0.5, 0.1098], ["Mn", "2a", 0, 0, 0], ["Cu", "2b", 0, 0, 0.5]], "relaxed_in": "r²SCAN", "starting_structure": "a calculated one from the Alexandria database"}, "values": {"is_altermagnet": false, "largest_spin_moment_within_a_sphere_μB": 0.53}, "ground_state": {"method": "r²SCAN", "program": "dft", "energy_above_hull_meV_per_atom": 62, "magnetic_order": "antiferromagnetic"}, "notes_on_the_results": {"notes": ["In the calculated order, spins are opposed in all of the Ti1–Ti1 pairs at 2.99 Å and in none at 4.22 Å. An element's sites are numbered as they come in the structure. The real crystal's pattern can be another.", "It isn't an altermagnet, since a translation takes one spin's atoms to the other's, which makes the two spins' bands the same at every k-point. None of the orders that were searched is one.", "The remaining notes are on the crystal's structure and ground state.", "DFT often gives a metal weak moments that the real one lacks, so this one's may not be real."]}}